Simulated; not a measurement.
{"formula": "Ba2ScMoO6", "space_group": "I4/mmm", "property": "relaxed structure and formation energy", "method": {"name": "r²SCAN+U (U = 2.7 eV on Mo)", "program": "dft", "known_error": "On oxides and halides with a U in our tests, it missed measured formation enthalpies by 0.03 eV per atom and volumes by 1% on average. Its competing phases and elements may have used any of our builds. Put on one zero, their energies agreed within 0.13 meV per atom in nine of ten, but about one magnetic run in fifty ended in another state."}, "notes": ["A learned potential took the relaxation's first steps, and DFT finished it. No distortion of lower symmetry was looked for, except any that an order of spins or orbitals brings, so the crystal may be unstable against one.", "The hull is built from a list of measured and predicted phases of these elements, in the same method. Most of those were relaxed by a learned potential and then loosely by DFT, which in a few left the potential's cell as it was.", "The energies of the metals with a U, and of O₂, F₂ and Cl₂, each have a shift that is fitted to measured formation enthalpies.", "A label such as O1 counts that element's sites, in the structure's order.", "The formation energy is relative to bcc Ba, hcp Sc (ferromagnetic in r²SCAN, unlike the real metal; the moments lower that metal by about 40 meV per Sc atom), Mo's fitted energy and O₂'s fitted energy.", "Our list of phases has no other structure of this formula, so none was compared.", "Its gap is called direct or indirect in the zone of the magnetic cell, which is 4 times as large as the crystal's primitive cell and folds its bands.", "The gap in r²SCAN+U may be too narrow, but a U on Mo or W can also open a gap in a crystal that is really a metal.", "r²SCAN+U can choose the wrong magnetic order, or give one to a crystal that really has none.", "A U can give moments to a compound with one d electron that really has none, as it does the metal SrVO₃, and VO₂, whose ions really pair.", "With a U, an order of the d orbitals can distort a crystal far more than it really does."], "caution": "Some of these results are doubtful; see the notes after them.", "structure": {"cell": {"a": 5.835, "c": 8.093}, "sites": [["Ba", "4d", 0, 0.5, 0.25], ["Sc", "2a", 0, 0, 0], ["Mo", "2b", 0, 0, 0.5], ["O", "4e", 0, 0, 0.264], ["O", "8h", 0.2548, 0.2548, 0]], "relaxed_in": "r²SCAN+U (U = 2.7 eV on Mo)", "before_relaxation": {"source": "a calculated one from the Open Quantum Materials Database", "space_group": "Fm-3m", "cell": {"a": 8.194}, "sites": [["Ba", "8c", 0.25, 0.25, 0.25], ["Sc", "4a", 0, 0, 0], ["Mo", "4b", 0.5, 0.5, 0.5], ["O", "24e", 0.2579, 0, 0]]}}, "values": {"formation_energy_eV_per_atom": -3.115, "energy_above_hull_meV_per_atom": 0, "band_gap_eV": 0.74, "gap_is_direct": false, "least_direct_gap_eV": 0.76, "density_g_per_cm3": 6.16, "volume_Å3_per_atom": 13.78, "magnetic_order": "antiferromagnetic", "kind_of_order_is_decided_in_this_method": true, "net_moment_μB_per_formula_unit": 0.0, "dimensions_of_bonding": 3, "is_polar": false, "nearest_neighbours_Å": {"Mo–O": 1.91, "Sc–O": 2.1, "Ba–O": 2.89}, "neighbours": {"Ba": "12 O (8 at 2.89 and 4 at 2.92 Å) [BaO₁₂ cuboctahedron]", "Sc": "6 O (4 at 2.10 and 2 at 2.14 Å) [ScO₆ octahedron]", "Mo": "6 O (2 at 1.91 and 4 at 2.02 Å) [MoO₆ octahedron]", "O1": "1 Mo at 1.91 Å, 1 Sc at 2.14 Å (Mo–O–Sc 180°) and 4 Ba at 2.92 Å", "O2": "1 Mo at 2.02 Å, 1 Sc at 2.10 Å (Mo–O–Sc 180°) and 4 Ba at 2.89 Å"}, "shortest_distances_of_other_pairs_Å": {"Ba–Sc": 3.55, "Ba–Mo": 3.55}, "lowest_mixture_of_other_formulas": [{"formula": "Ba3Sc2MoO9", "space_group": "P-3m1", "share_of_atoms": 0.5, "formation_energy_eV_per_atom": -3.258, "structure_is_by_analogy": true}, {"formula": "Ba3ScMo2O9", "space_group": "Cm", "share_of_atoms": 0.5, "formation_energy_eV_per_atom": -2.961, "structure_is_by_analogy": true}], "energy_above_that_mixture_meV_per_atom": -5}, "notes_on_the_results": {"notes": ["The crystal's relaxation began in space group Fm-3m with 10 atoms in the primitive cell, and didn't keep that symmetry.", "Through its 12 O, Ba shares faces with 6 Ba, 4 Sc and 4 Mo, and corners with 12 Ba. Through its 6 O, Sc shares faces with 8 Ba, and corners with 6 Mo. Through its 6 O, Mo shares faces with 8 Ba, and corners with 6 Sc.", "The relaxed crystal is itself among the listed phases, one from Alexandria.", "Against the structure on which the magnetic orders were first compared, the lowest one's relaxation strains the crystal by up to 1.4% and shifts atoms by up to 0.05 Å.", "Occupations of the d shells' natural orbitals, out of 1 for each spin, with U = 2.7 eV on Mo: Mo, majority 0.97, 0.40, 0.37, 0.34 × 2 and minority 0.38, 0.37, 0.30 × 2, 0.25.", "The electrons with a U may settle in several states, and this is the lowest that a search found in this cell. The orbitals with a U have less symmetry than the starting structure, and the atoms were free to follow."]}, "run_times": {"relaxation_and_ground_state": ["The learned potential PET-MAD, first guess at the structure, which DFT may not use (10 atoms): 12 s on 4 vCPUs (AMD EPYC).", "r²SCAN+U single point, 4 runs (10 atoms, 4×4×4 k-mesh, spin-polarised): 11 to 16 s each on 4 vCPUs (AMD EPYC), summing to 58 s.", "r²SCAN+U search for the lowest filling of the orbitals, 4 runs (spin-polarised, light settings): from 53 s (10 atoms, 16 k-points) to 2.0 min (10 atoms, 3×3×3 k-mesh) on 4 vCPUs (AMD EPYC), summing to 5.8 min.", "r²SCAN+U single point, 13 runs: from 8 s (10 atoms, 5×5×5 k-mesh, light settings) to 25 s (10 atoms, 4×4×4 k-mesh, spin-polarised) on 4 vCPUs (AMD EPYC), summing to 3.1 min.", "r²SCAN+U single point, 6 runs (spin-polarised, light settings): from 9 s (20 atoms, 64 k-points) to 61 s (40 atoms, 64 k-points) on 16 vCPUs (AMD EPYC), summing to 2.5 min.", "r²SCAN+U relaxation (10 atoms, 5×5×5 k-mesh, spin-polarised, 6 steps): 20 s on 4 vCPUs (AMD EPYC).", "r²SCAN+U relaxation, 7 runs (spin-polarised): from 6 s (10 atoms, 5×5×5 k-mesh, 2 steps) to 8.2 min (40 atoms, 128 k-points, 16 steps) on 16 vCPUs (AMD EPYC), summing to 13 min.", "r²SCAN+U single point with band energies, 2 runs (40 atoms, 128 k-points, spin-polarised): 3.6 min (bands at 154 k-points) and 3.6 min (bands at 88 k-points) on 16 vCPUs (AMD EPYC).", "Together these used 6.7 vCPU-hours."]}}